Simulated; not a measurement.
{"formula": "CrBr3", "space_group": "R-3", "property": "the optical frequencies, with the atoms that move in each", "method": {"name": "lattice dynamics at Γ, starting from the crystal as relaxed in r²SCAN", "program": "our DFT code", "run_in": "r²SCAN", "as_run": ["Our DFT code calculated the vibrations at Γ from displacements in r²SCAN, for the relaxed crystal, in its magnetic order."], "in_general": "The harmonic frequencies at the zone centre of the primitive cell are calculated in the ground state's own method and magnetic order, for a metal or an insulator. They leave out the longitudinal shift, anharmonicity and the rest of the zone, so they can't show that a crystal is stable. Against 15 or more crystals' measurements, r²SCAN's and HSE06's highest frequency was typically 2 or 3% off, more if soft. Our DFT code gives the force constants, or VASP the forces on displaced atoms, from which our own scripts take them. The scripts impose the crystal's symmetry and the acoustic sum rule, and find the modes.", "caveats": ["It is sometimes given in P3, a subgroup of this structure's R-3."]}, "notes": ["Our DFT code calculated the vibrations at Γ from displacements in r²SCAN, for the relaxed crystal, in its magnetic order."], "values": {"lowest_optical_vibration_at_Γ_in_cm⁻¹": 71, "highest_vibration_at_Γ_without_the_longitudinal_shift_in_cm⁻¹": 302}, "structure": {"cell": {"a": 6.387, "c": 19.162}, "sites": [["Cr", "6c", 0, 0, 0.1666], ["Br", "18f", -0.0222, 0.3116, 0.0918]], "relaxed_in": "r²SCAN", "starting_structure": "a measured one from the Crystallography Open Database"}, "notes_on_the_results": {"notes": ["Optical vibrations at Γ in cm⁻¹, each with the element that has the largest share of its kinetic energy: 71 (×2, 100% Br), 80 (97% Br), 101 (100% Br), 108 (×2, 96% Br), 120 (77% Br), 140 (×2, 91% Br), 147 (×2, 94% Br), 154 (×2, 100% Br), 178 (100% Br), 179 (100% Br), 230 (77% Cr), 248 (×2, 78% Cr), 271 (×2, 85% Cr), 302 (80% Cr). In a polar crystal these are the transverse frequencies.", "Each element's frequency in cm⁻¹, if one of its atoms moved in every primitive cell, all in step, with the other atoms held, as a root mean square over sites and directions: Cr 240 and Br 135. The root mean square of all the frequencies at Γ, with the three acoustic ones as zero, is 167 cm⁻¹."]}, "run_times": {"this_calculation": ["Our DFT code, r²SCAN finite-difference Γ-point phonons with their ground state (8 atoms, 81 k-points, spin-polarised): 80 s on 16 vCPUs (Intel Xeon)."]}}